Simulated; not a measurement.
{"material": "LaCu₂ on InGaAs₂(110)", "family": "metallic compounds on III–V and II–VI semiconductors", "design": {"semiconductor": "InGaAs2", "face": "(110)", "contact": "LaCu2"}, "name": "LaCu₂ on InGaAs₂(110)", "semiconductor": "InGaAs2", "semiconductor_face": "(110)", "contact": "LaCu2", "contact_structure": "relaxed from COD 1524225", "contact_space_group": "P6/mmm", "spin": "none, so any magnetic order is left out", "terminating_element": null, "segregated_element": null, "method": "Periodic cells of alternating semiconductor and contact, each with two interfaces and its own orientation of the contact, which takes the strain. The learned potential PET-MAD chose each cell's endings and arrangement. Our DFT code then relaxed all but the semiconductor's middle in r²SCAN (PAW, 480 eV). A barrier joins r²SCAN's Fermi level to the bulk's HSE06 band edges through the electrostatic potential in that middle, with spin–orbit coupling in the valence edge. It and the interface energy are means of the cell's two interfaces. The interface energy is against the bulk semiconductor and the strained contact, whose strain energy is the learned potential's, at the chemical potentials given, which are in the middle of any range that is left free, and against the pure element for any added atoms. That with no reservoir has each cell at the potentials that favour it least, of those that the two crystals allow with the difference between the two mixed elements held as given. A relaxation has settled once its forces are under 0.12 eV/Å and the next step promises under 0.03 eV, or once they are under 0.35 eV/Å and two steps have gained under 0.03 eV.", "check_against_measurements": {"summary": "This method failed its comparison with measurements on such contacts. Against 47 published barriers of cleanly laid contacts on III–V crystals, nearly all pure metals and two on an antimony-covered face, it was 0.30 eV off (root mean square), and 0.19 eV too low on average. The difference between two contacts on one crystal was 0.22 eV off, which is worse than the 0.17 eV of predicting none, though the difference between two semiconductors under one metal did beat that. These compounds, the ordered alloys and interface energies are unchecked. So these values are this method's, and aren't known to be a real contact's.", "properties": {}}, "notes": ["arsenic's chemical potential is against its layers as r²SCAN relaxed them, which lie much further apart than in grey arsenic", "every interface is clean and at 0 K; the search lets the outer 3 to 4 Å of each crystal mix, which for a reactive metal can take up most or all of the contact, as that may be only 11 Å thick", "the search is short and can miss the lowest arrangement, and the barriers have no image lowering or band bending", "the k-mesh is shifted to leave out the zone's centre, so states at a band's very edge aren't sampled; a negative barrier means that the Fermi level lies in the band, and its size is rough", "VASP supplied the band edges' small steps from the k-mesh to the true extrema, and the spin–orbit shift", "the two mixed elements' chemical potentials differ as the energies of formation of InAs and GaAs do, or as nearly as the contact allows", "InGaAs₂ is an ordered crystal, which stands for the alloy with equal parts"], "caution": "Some of these results are doubtful; see the notes after them.", "electron_barrier_eV": -0.07, "hole_barrier_eV": 0.59, "hse06_band_gap_eV": 0.52, "interface_energy_J_per_m2": -1.09, "interface_energy_with_no_reservoir_J_per_m2": -0.83, "values_are": "means over the cells", "cells_without_a_result": 0, "barrier_standard_error_eV": 0.08, "barrier_standard_error_is": "from the 0.14 eV by which such a contact's cells usually scatter", "chemical_potentials_against_the_elements_eV": {"In": -0.36, "Ga": -0.49, "As": -0.36, "La": -0.3, "Cu": -0.15}, "cells": [{"contact_face": "(10-10)", "contact_strains_percent": [5.8, -6.7], "area_angstrom2": 98.4, "formula": "As48Cu36Ga20In22La25", "electron_barrier_eV": -0.13, "hole_barrier_eV": 0.65, "interface_energy_J_per_m2": -1.22, "rough_electron_barriers_at_the_semiconductors_upper_and_lower_faces_from_the_field_in_its_middle_eV": [0.0, -0.25], "k_mesh": [4, 2, 1], "largest_force_eV_per_angstrom": 0.094, "relaxation_settled": true, "thickest_mixed_layer_angstrom": 5.0, "contact_atoms": 61, "contact_atoms_over_3.6_angstrom_from_the_semiconductors": 22, "structure_from_the_learned_potential": {"lattice_angstrom": [[0.0, 5.92, 0.0], [-16.617, 0.0, 0.0], [3.878, 0.571, 36.507]], "species": ["Cu", "Cu", "Cu", "Cu", "Cu", "Cu", "As", "Cu", "Cu", "Cu", "Cu", "Cu", "Cu", "As", "As", "La", "La", "La", "As", "As", "As", "As", "As", "La", "La", "La", "In", "As", "In", "In", "In", "As", "Ga", "Ga", "Ga", "As", "Ga", "As", "As", "As", "In", "As", "In", "As", "In", "As", "In", "Ga", "As", "Ga", "As", "Ga", "As", "Ga", "As", "As", "In", "As", "In", "As", "In", "As", "In", "Ga", "As", "Ga", "As", "Ga", "As", "Ga", "As", "As", "In", "As", "In", "As", "In", "As", "In", "Ga", "As", "Ga", "As", "Ga", "As", "Ga", "As", "As", "As", "In", "As", "As", "In", "In", "In", "Ga", "La", "Ga", "Ga", "Ga", "As", "As", "La", "As", "In", "In", "As", "As", "As", "La", "La", "La", "La", "La", "Cu", "Cu", "Cu", "Cu", "Cu", "As", "Cu", "Cu", "Cu", "Cu", "Cu", "Cu", "Cu", "La", "La", "La", "La", "La", "La", "Cu", "Cu", "Cu", "Cu", "Cu", "Cu", "Cu", "Cu", "Cu", "Cu", "Cu", "Cu", "La", "La", "La", "La", "La", "La"], "cartesian_positions_angstrom": [[-2.606, 5.535, -14.949], [-13.673, 5.654, -14.686], [-5.27, 2.783, -14.887], [-8.303, 5.463, -14.753], [-10.927, 2.495, -14.706], [0.044, 2.61, -14.71], [-6.469, 0.963, -13.735], [-4.06, 1.058, -13.567], [-6.442, 4.491, -13.558], [-0.978, 4.483, -13.387], [-12.592, 1.48, -13.193], [-11.972, 4.402, -13.411], [-1.512, 1.156, -13.362], [-10.224, 0.44, -13.33], [-15.282, 0.908, -13.197], [-14.829, 3.806, -12.461], [-3.566, 4.011, -12.217], [-9.306, 3.44, -12.135], [-3.031, 1.043, -11.395], [-6.458, 3.505, -11.43], [-12.205, 3.22, -11.256], [-9.333, 0.507, -11.043], [-0.695, 3.79, -10.872], [-6.239, 0.625, -10.695], [-12.209, 0.344, -10.288], [-0.14, 0.764, -10.254], [-2.681, 2.81, -9.27], [-4.521, 4.613, -9.073], [-14.83, 4.087, -8.98], [-10.571, 3.69, -8.813], [-7.155, 3.725, -8.8], [-14.498, 1.617, -7.621], [-16.388, 5.778, -7.311], [-8.261, 5.867, -7.278], [-12.456, 5.718, -7.316], [-10.41, 1.314, -7.443], [-4.111, 6.01, -7.172], [-6.308, 1.481, -7.437], [-1.95, 1.307, -7.282], [-12.462, 4.557, -5.193], [-14.54, 2.96, -5.193], [-8.308, 4.557, -5.193], [-10.385, 2.96, -5.193], [-4.154, 4.557, -5.193], [-6.231, 2.96, -5.193], [-16.617, 4.557, -5.193], [-2.077, 2.96, -5.193], [-12.462, 0.0, -3.116], [-14.54, 1.363, -3.116], [-8.308, 0.0, -3.116], [-10.385, 1.363, -3.116], [-4.154, 0.0, -3.116], [-6.231, 1.363, -3.116], [-16.617, 0.0, -3.116], [-2.077, 1.363, -3.116], [-12.462, 4.557, -1.038], [-14.54, 2.96, -1.038], [-8.308, 4.557, -1.038], [-10.385, 2.96, -1.038], [-4.154, 4.557, -1.038], [-6.231, 2.96, -1.038], [-16.617, 4.557, -1.038], [-2.077, 2.96, -1.038], [-12.462, 0.0, 1.038], [-14.54, 1.363, 1.038], [-8.308, 0.0, 1.038], [-10.385, 1.363, 1.038], [-4.154, 0.0, 1.038], [-6.231, 1.363, 1.038], [-16.617, 0.0, 1.038], [-2.077, 1.363, 1.038], [-12.462, 4.557, 3.116], [-14.54, 2.96, 3.116], [-8.308, 4.557, 3.116], [-10.385, 2.96, 3.116], [-4.154, 4.557, 3.116], [-6.231, 2.96, 3.116], [-16.617, 4.557, 3.116], [-2.077, 2.96, 3.116], [-12.462, 0.0, 5.193], [-14.54, 1.363, 5.193], [-8.308, 0.0, 5.193], [-10.385, 1.363, 5.193], [-4.154, 0.0, 5.193], [-6.231, 1.363, 5.193], [-16.617, 0.0, 5.193], [-2.077, 1.363, 5.193], [-8.172, 4.598, 7.165], [-4.061, 4.593, 7.272], [-10.35, 3.121, 7.186], [-12.492, 4.718, 7.315], [-0.109, 4.366, 7.298], [-14.525, 2.981, 7.298], [-6.253, 2.816, 7.428], [-2.175, 2.687, 7.383], [-2.896, 0.46, 8.837], [-9.654, 5.817, 9.408], [-0.834, 5.097, 9.573], [-12.749, 5.94, 9.565], [-6.82, 1.498, 9.807], [-10.135, 2.815, 9.845], [-14.287, 1.96, 9.778], [-4.163, 3.506, 10.11], [-4.491, 0.556, 10.66], [-12.476, 3.494, 11.036], [-15.424, 5.894, 11.112], [-1.566, 3.21, 11.464], [-6.548, 3.223, 11.931], [-9.589, 6.013, 12.26], [-2.022, 0.305, 12.36], [-6.597, 6.127, 12.668], [-9.546, 3.087, 12.78], [-15.473, 3.09, 12.687], [-12.531, 0.288, 12.884], [-12.532, 3.236, 13.854], [-4.496, 3.351, 13.895], [-15.464, 6.118, 13.816], [-1.799, 3.118, 13.858], [-6.938, 3.136, 14.293], [-4.209, 5.951, 14.381], [-9.801, 6.084, 14.535], [-13.992, 4.669, 15.214], [-0.186, 1.732, 15.162], [-11.249, 1.837, 15.421], [-5.583, 1.633, 15.513], [-8.425, 4.486, 15.584], [-2.888, 4.405, 15.488], [-13.991, 1.693, 16.485], [-11.285, 4.658, 16.717], [-2.83, 1.628, 16.602], [-0.102, 4.67, 16.416], [-8.438, 1.632, 16.777], [-5.68, 4.54, 16.767], [-11.248, 1.735, 17.926], [-8.525, 4.567, 18.026], [-0.056, 1.741, 17.696], [-14.017, 4.615, 17.763], [-5.61, 1.639, 17.976], [-2.902, 4.582, 17.905], [-12.613, 3.239, 19.265], [-9.889, 6.166, 19.316], [-1.429, 3.15, 19.137], [-15.318, 6.174, 19.079], [-7.065, 3.058, 19.331], [-4.292, 6.027, 19.29], [-15.315, 3.209, 20.375], [-12.607, 6.195, 20.512], [-4.208, 3.095, 20.54], [-1.476, 6.125, 20.264], [-9.853, 3.222, 20.522], [-7.117, 5.976, 20.417]]}, "structure_relaxed_in_r2scan": {"lattice_angstrom": [[0.0, 5.92, 0.0], [-16.617, 0.0, 0.0], [3.903, 0.591, 36.581]], "species": ["Cu", "Cu", "Cu", "Cu", "Cu", "Cu", "As", "Cu", "Cu", "Cu", "Cu", "Cu", "Cu", "As", "As", "La", "La", "La", "As", "As", "As", "As", "As", "La", "La", "La", "In", "As", "In", "In", "In", "As", "Ga", "Ga", "Ga", "As", "Ga", "As", "As", "As", "In", "As", "In", "As", "In", "As", "In", "Ga", "As", "Ga", "As", "Ga", "As", "Ga", "As", "As", "In", "As", "In", "As", "In", "As", "In", "Ga", "As", "Ga", "As", "Ga", "As", "Ga", "As", "As", "In", "As", "In", "As", "In", "As", "In", "Ga", "As", "Ga", "As", "Ga", "As", "Ga", "As", "As", "As", "In", "As", "As", "In", "In", "In", "Ga", "La", "Ga", "Ga", "Ga", "As", "As", "La", "As", "In", "In", "As", "As", "As", "La", "La", "La", "La", "La", "Cu", "Cu", "Cu", "Cu", "Cu", "As", "Cu", "Cu", "Cu", "Cu", "Cu", "Cu", "Cu", "La", "La", "La", "La", "La", "La", "Cu", "Cu", "Cu", "Cu", "Cu", "Cu", "Cu", "Cu", "Cu", "Cu", "Cu", "Cu", "La", "La", "La", "La", "La", "La"], "cartesian_positions_angstrom": [[-2.642, 5.507, -14.963], [-13.708, 5.68, -14.68], [-5.282, 2.794, -14.894], [-8.295, 5.463, -14.817], [-10.96, 2.546, -14.71], [0.021, 2.53, -14.694], [-6.544, 1.003, -13.755], [-4.128, 1.004, -13.593], [-6.414, 4.525, -13.579], [-1.014, 4.423, -13.418], [-12.583, 1.488, -13.184], [-11.994, 4.482, -13.357], [-1.563, 1.086, -13.394], [-10.198, 0.488, -13.329], [-15.243, 0.935, -13.15], [-14.825, 3.845, -12.417], [-3.534, 3.919, -12.203], [-9.282, 3.459, -12.145], [-3.052, 0.986, -11.408], [-6.436, 3.499, -11.448], [-12.201, 3.209, -11.246], [-9.277, 0.528, -11.072], [-0.676, 3.733, -10.824], [-6.185, 0.617, -10.786], [-12.14, 0.373, -10.215], [-0.172, 0.739, -10.293], [-2.677, 2.795, -9.229], [-4.512, 4.61, -9.084], [-14.671, 4.199, -8.95], [-10.584, 3.703, -8.761], [-7.141, 3.79, -8.769], [-14.522, 1.723, -7.666], [-16.381, 5.778, -7.325], [-8.261, 5.884, -7.279], [-12.543, 5.707, -7.325], [-10.417, 1.305, -7.439], [-4.116, 6.014, -7.183], [-6.311, 1.5, -7.435], [-1.952, 1.288, -7.252], [-12.462, 4.557, -5.193], [-14.54, 2.96, -5.193], [-8.308, 4.557, -5.193], [-10.385, 2.96, -5.193], [-4.154, 4.557, -5.193], [-6.231, 2.96, -5.193], [-16.617, 4.557, -5.193], [-2.077, 2.96, -5.193], [-12.462, 0.0, -3.116], [-14.54, 1.363, -3.116], [-8.308, 0.0, -3.116], [-10.385, 1.363, -3.116], [-4.154, 0.0, -3.116], [-6.231, 1.363, -3.116], [-16.617, 0.0, -3.116], [-2.077, 1.363, -3.116], [-12.462, 4.557, -1.038], [-14.54, 2.96, -1.038], [-8.308, 4.557, -1.038], [-10.385, 2.96, -1.038], [-4.154, 4.557, -1.038], [-6.231, 2.96, -1.038], [-16.617, 4.557, -1.038], [-2.077, 2.96, -1.038], [-12.462, 0.0, 1.038], [-14.54, 1.363, 1.038], [-8.308, 0.0, 1.038], [-10.385, 1.363, 1.038], [-4.154, 0.0, 1.038], [-6.231, 1.363, 1.038], [-16.617, 0.0, 1.038], [-2.077, 1.363, 1.038], [-12.462, 4.557, 3.116], [-14.54, 2.96, 3.116], [-8.308, 4.557, 3.116], [-10.385, 2.96, 3.116], [-4.154, 4.557, 3.116], [-6.231, 2.96, 3.116], [-16.617, 4.557, 3.116], [-2.077, 2.96, 3.116], [-12.462, 0.0, 5.193], [-14.54, 1.363, 5.193], [-8.308, 0.0, 5.193], [-10.385, 1.363, 5.193], [-4.154, 0.0, 5.193], [-6.231, 1.363, 5.193], [-16.617, 0.0, 5.193], [-2.077, 1.363, 5.193], [-8.177, 4.621, 7.172], [-4.067, 4.624, 7.28], [-10.348, 3.136, 7.171], [-12.501, 4.713, 7.311], [-0.103, 4.375, 7.259], [-14.521, 2.984, 7.282], [-6.262, 2.834, 7.431], [-2.185, 2.714, 7.374], [-2.872, 0.48, 8.802], [-9.729, 5.844, 9.394], [-0.789, 5.152, 9.526], [-12.843, 5.877, 9.605], [-6.864, 1.429, 9.738], [-10.111, 2.829, 9.82], [-14.264, 1.985, 9.766], [-4.213, 3.48, 10.117], [-4.509, 0.549, 10.586], [-12.457, 3.519, 11.011], [-15.411, 5.915, 11.063], [-1.634, 3.285, 11.472], [-6.501, 3.198, 12.004], [-9.572, 5.982, 12.282], [-2.061, 0.353, 12.329], [-6.549, 6.119, 12.654], [-9.48, 3.059, 12.681], [-15.485, 3.094, 12.594], [-12.502, 0.354, 12.852], [-12.518, 3.269, 13.901], [-4.535, 3.396, 13.839], [-15.469, 6.092, 13.801], [-1.74, 3.161, 13.87], [-6.963, 3.084, 14.341], [-4.18, 5.914, 14.383], [-9.775, 6.082, 14.553], [-14.013, 4.683, 15.227], [-0.163, 1.73, 15.155], [-11.23, 1.831, 15.441], [-5.545, 1.628, 15.536], [-8.411, 4.487, 15.605], [-2.888, 4.354, 15.528], [-13.978, 1.692, 16.519], [-11.3, 4.639, 16.754], [-2.791, 1.619, 16.555], [-0.096, 4.683, 16.437], [-8.432, 1.646, 16.813], [-5.685, 4.518, 16.725], [-11.246, 1.718, 17.98], [-8.528, 4.596, 18.077], [-0.048, 1.737, 17.731], [-14.015, 4.613, 17.806], [-5.619, 1.649, 18.017], [-2.909, 4.563, 17.95], [-12.608, 3.228, 19.321], [-9.889, 6.166, 19.388], [-1.397, 3.174, 19.156], [-15.321, 6.174, 19.126], [-7.066, 3.088, 19.362], [-4.298, 6.031, 19.29], [-15.301, 3.23, 20.444], [-12.631, 6.165, 20.622], [-4.207, 3.126, 20.584], [-1.482, 6.146, 20.328], [-9.876, 3.233, 20.62], [-7.126, 5.989, 20.539]]}}, {"contact_face": "(10-11)", "contact_strains_percent": [5.4, 1.1], "area_angstrom2": 98.4, "formula": "As52Cu40Ga24In24La25", "electron_barrier_eV": -0.04, "hole_barrier_eV": 0.56, "interface_energy_J_per_m2": -1.09, "depth_of_the_deepest_atom_whose_bonding_differs_from_the_bulks_angstrom": 3.9, "k_mesh": [4, 2, 1], "largest_force_eV_per_angstrom": 0.047, "relaxation_settled": true, "thickest_mixed_layer_angstrom": 5.3, "contact_atoms": 65, "contact_atoms_over_3.6_angstrom_from_the_semiconductors": 23, "structure_from_the_learned_potential": {"lattice_angstrom": [[0.0, 5.92, 0.0], [-16.617, 0.0, 0.0], [3.507, 0.843, 39.58]], "species": ["Cu", "Cu", "Cu", "Cu", "Cu", "La", "La", "Cu", "As", "As", "Cu", "As", "La", "Cu", "As", "Cu", "As", "La", "La", "La", "La", "In", "In", "Cu", "Ga", "As", "Ga", "In", "La", "Cu", "Ga", "As", "In", "As", "As", "As", "In", "As", "In", "In", "As", "Ga", "Ga", "Ga", "Ga", "Ga", "As", "As", "As", "As", "As", "In", "As", "In", "As", "In", "As", "In", "Ga", "As", "Ga", "As", "Ga", "As", "Ga", "As", "As", "In", "As", "In", "As", "In", "As", "In", "Ga", "As", "Ga", "As", "Ga", "As", "Ga", "As", "As", "In", "As", "In", "As", "In", "As", "In", "Ga", "As", "Ga", "As", "Ga", "As", "Ga", "As", "As", "As", "In", "As", "In", "In", "In", "As", "Ga", "Cu", "Ga", "As", "As", "Ga", "Ga", "In", "La", "La", "Cu", "As", "As", "La", "La", "Cu", "La", "Cu", "As", "As", "As", "Cu", "As", "Cu", "Cu", "Cu", "Cu", "La", "La", "La", "La", "Cu", "Cu", "Cu", "Cu", "Cu", "Cu", "Cu", "Cu", "La", "La", "La", "La", "Cu", "Cu", "Cu", "Cu", "Cu", "Cu", "Cu", "Cu", "La", "La", "La", "La", "Cu", "Cu", "Cu", "Cu"], "cartesian_positions_angstrom": [[-6.464, 1.987, -17.742], [-10.89, 4.946, -17.523], [-2.657, 4.522, -17.338], [-15.204, 0.154, -17.408], [-11.004, 1.598, -17.313], [-1.521, 1.418, -17.047], [-13.702, 3.17, -16.936], [-4.829, 6.014, -17.172], [-4.802, 3.553, -16.612], [-8.695, 1.772, -16.423], [-0.305, 4.547, -16.602], [-12.92, 0.218, -16.492], [-7.794, 4.779, -16.868], [-10.484, 3.414, -15.638], [-16.156, 2.813, -15.14], [-5.202, 5.027, -14.755], [-3.369, 0.754, -14.585], [-6.323, 1.896, -14.574], [-10.692, 0.481, -14.394], [-2.422, 3.786, -14.25], [-14.968, 6.024, -14.214], [-12.429, 3.532, -13.665], [-9.257, 3.56, -13.229], [-7.114, 4.975, -13.233], [-15.4, 3.295, -12.788], [-5.03, 3.76, -12.589], [-12.541, 5.812, -11.683], [-0.514, 5.249, -11.569], [-4.451, 0.586, -11.654], [-7.076, 2.74, -11.738], [-8.07, 0.474, -11.542], [-10.452, 1.497, -11.601], [-1.344, 2.122, -11.578], [-14.872, 1.26, -11.435], [-8.244, 4.728, -9.523], [-12.527, 4.609, -9.462], [-10.356, 3.09, -9.439], [-4.023, 4.54, -9.288], [-14.569, 2.922, -9.317], [-6.191, 3.008, -9.318], [-0.153, 4.339, -9.112], [-2.176, 2.933, -9.098], [-8.301, 5.911, -7.299], [-12.436, 5.918, -7.3], [-4.143, 5.871, -7.237], [-0.02, 5.934, -7.232], [-10.367, 1.414, -7.358], [-6.219, 1.344, -7.295], [-14.521, 1.323, -7.26], [-2.107, 1.36, -7.265], [-12.462, 4.557, -5.193], [-14.54, 2.96, -5.193], [-8.308, 4.557, -5.193], [-10.385, 2.96, -5.193], [-4.154, 4.557, -5.193], [-6.231, 2.96, -5.193], [-16.617, 4.557, -5.193], [-2.077, 2.96, -5.193], [-12.462, 0.0, -3.116], [-14.54, 1.363, -3.116], [-8.308, 0.0, -3.116], [-10.385, 1.363, -3.116], [-4.154, 0.0, -3.116], [-6.231, 1.363, -3.116], [-16.617, 0.0, -3.116], [-2.077, 1.363, -3.116], [-12.462, 4.557, -1.038], [-14.54, 2.96, -1.038], [-8.308, 4.557, -1.038], [-10.385, 2.96, -1.038], [-4.154, 4.557, -1.038], [-6.231, 2.96, -1.038], [-16.617, 4.557, -1.038], [-2.077, 2.96, -1.038], [-12.462, 0.0, 1.038], [-14.54, 1.363, 1.038], [-8.308, 0.0, 1.038], [-10.385, 1.363, 1.038], [-4.154, 0.0, 1.038], [-6.231, 1.363, 1.038], [-16.617, 0.0, 1.038], [-2.077, 1.363, 1.038], [-12.462, 4.557, 3.116], [-14.54, 2.96, 3.116], [-8.308, 4.557, 3.116], [-10.385, 2.96, 3.116], [-4.154, 4.557, 3.116], [-6.231, 2.96, 3.116], [-16.617, 4.557, 3.116], [-2.077, 2.96, 3.116], [-12.462, 0.0, 5.193], [-14.54, 1.363, 5.193], [-8.308, 0.0, 5.193], [-10.385, 1.363, 5.193], [-4.154, 0.0, 5.193], [-6.231, 1.363, 5.193], [-16.617, 0.0, 5.193], [-2.077, 1.363, 5.193], [-16.576, 4.648, 7.262], [-8.329, 4.502, 7.276], [-2.122, 3.15, 7.057], [-4.279, 4.584, 7.291], [-10.599, 3.04, 7.121], [-14.582, 2.809, 7.401], [-6.316, 2.705, 7.512], [-12.637, 4.657, 7.444], [-8.163, 0.56, 8.753], [-1.108, 5.682, 9.09], [-15.709, 1.139, 9.245], [-10.533, 1.456, 9.221], [-1.526, 2.131, 9.376], [-3.572, 5.567, 9.48], [-11.03, 4.952, 9.465], [-5.198, 1.748, 10.218], [-8.423, 3.124, 10.523], [-15.664, 4.091, 10.662], [-2.12, 4.062, 10.734], [-7.368, 6.008, 11.082], [-15.51, 1.088, 11.779], [-12.466, 1.346, 11.493], [-1.898, 1.009, 12.064], [-10.968, 4.339, 11.82], [-5.035, 4.608, 12.24], [-9.367, 0.192, 12.334], [-13.213, 4.362, 12.617], [-1.243, 4.058, 13.022], [-4.705, 1.764, 13.048], [-14.543, 2.46, 13.417], [-10.009, 2.408, 13.084], [-8.404, 4.353, 14.007], [-12.368, 2.748, 14.418], [-4.202, 0.074, 14.665], [-16.781, 2.19, 14.46], [-7.308, 1.428, 14.525], [-15.393, 5.284, 14.559], [-11.197, -0.177, 14.803], [-3.026, 3.098, 15.273], [-1.74, 0.128, 15.087], [-14.514, 2.195, 15.777], [-6.106, 4.45, 15.154], [-10.111, 2.955, 15.414], [-1.05, 4.415, 16.963], [-13.606, 6.029, 16.964], [-5.401, 2.87, 17.027], [-9.357, 1.238, 16.945], [-4.106, 5.868, 17.504], [-16.783, 1.364, 17.486], [-8.176, 4.228, 17.37], [-12.264, 2.822, 17.53], [-3.009, 2.966, 18.309], [-15.223, 4.123, 17.504], [-7.02, 1.122, 17.769], [-11.212, 5.742, 17.832], [-2.377, 1.156, 20.081], [-14.665, 2.592, 19.453], [-6.268, 5.531, 19.798], [-10.495, 4.167, 19.618], [-5.462, 2.47, 20.052], [-0.84, 4.108, 20.026], [-9.319, 1.126, 19.941], [-13.537, 5.566, 19.955], [-3.728, 4.833, 20.063], [-16.439, 1.102, 20.44], [-8.132, 4.037, 20.459], [-12.301, 2.649, 20.476]]}, "structure_relaxed_in_r2scan": {"lattice_angstrom": [[0.0, 5.92, 0.0], [-16.617, 0.0, 0.0], [3.498, 0.718, 39.618]], "species": ["Cu", "Cu", "Cu", "Cu", "Cu", "La", "La", "Cu", "As", "As", "Cu", "As", "La", "Cu", "As", "Cu", "As", "La", "La", "La", "La", "In", "In", "Cu", "Ga", "As", "Ga", "In", "La", "Cu", "Ga", "As", "In", "As", "As", "As", "In", "As", "In", "In", "As", "Ga", "Ga", "Ga", "Ga", "Ga", "As", "As", "As", "As", "As", "In", "As", "In", "As", "In", "As", "In", "Ga", "As", "Ga", "As", "Ga", "As", "Ga", "As", "As", "In", "As", "In", "As", "In", "As", "In", "Ga", "As", "Ga", "As", "Ga", "As", "Ga", "As", "As", "In", "As", "In", "As", "In", "As", "In", "Ga", "As", "Ga", "As", "Ga", "As", "Ga", "As", "As", "As", "In", "As", "In", "In", "In", "As", "Ga", "Cu", "Ga", "As", "As", "Ga", "Ga", "In", "La", "La", "Cu", "As", "As", "La", "La", "Cu", "La", "Cu", "As", "As", "As", "Cu", "As", "Cu", "Cu", "Cu", "Cu", "La", "La", "La", "La", "Cu", "Cu", "Cu", "Cu", "Cu", "Cu", "Cu", "Cu", "La", "La", "La", "La", "Cu", "Cu", "Cu", "Cu", "Cu", "Cu", "Cu", "Cu", "La", "La", "La", "La", "Cu", "Cu", "Cu", "Cu"], "cartesian_positions_angstrom": [[-6.357, 2.116, -17.764], [-10.845, 5.052, -17.482], [-2.61, 4.632, -17.331], [-15.22, 0.295, -17.385], [-10.929, 1.65, -17.352], [-1.667, 1.532, -16.883], [-13.534, 3.244, -16.736], [-4.92, 6.038, -17.257], [-4.679, 3.681, -16.605], [-8.599, 1.893, -16.426], [-0.295, 4.658, -16.583], [-12.949, 0.27, -16.4], [-7.741, 4.933, -16.883], [-10.279, 3.51, -15.682], [-16.09, 2.897, -15.154], [-5.145, 5.187, -14.76], [-3.231, 0.974, -14.133], [-6.192, 2.036, -14.627], [-10.561, 0.52, -14.447], [-2.366, 4.002, -14.026], [-15.039, 5.998, -14.24], [-12.215, 3.556, -13.506], [-9.182, 3.692, -13.207], [-7.092, 5.102, -13.287], [-16.045, 3.033, -12.69], [-5.096, 3.922, -12.555], [-12.436, 5.808, -11.648], [0.018, 5.295, -11.352], [-4.753, 0.641, -11.301], [-7.084, 2.75, -11.78], [-8.21, 0.548, -11.588], [-10.538, 1.609, -11.613], [-1.605, 1.597, -11.834], [-14.624, 1.298, -11.486], [-8.324, 4.815, -9.487], [-12.556, 4.607, -9.425], [-10.384, 3.116, -9.407], [-4.05, 4.465, -9.258], [-14.542, 2.858, -9.297], [-6.317, 3.075, -9.327], [-0.177, 4.179, -9.035], [-2.228, 2.786, -9.361], [-8.316, 5.943, -7.276], [-12.452, 5.916, -7.29], [-4.124, 5.858, -7.251], [-0.07, 5.889, -7.256], [-10.391, 1.423, -7.342], [-6.223, 1.352, -7.307], [-14.549, 1.276, -7.238], [-2.115, 1.38, -7.324], [-12.462, 4.557, -5.193], [-14.54, 2.96, -5.193], [-8.308, 4.557, -5.193], [-10.385, 2.96, -5.193], [-4.154, 4.557, -5.193], [-6.231, 2.96, -5.193], [-16.617, 4.557, -5.193], [-2.077, 2.96, -5.193], [-12.462, 0.0, -3.116], [-14.54, 1.363, -3.116], [-8.308, 0.0, -3.116], [-10.385, 1.363, -3.116], [-4.154, 0.0, -3.116], [-6.231, 1.363, -3.116], [-16.617, 0.0, -3.116], [-2.077, 1.363, -3.116], [-12.462, 4.557, -1.038], [-14.54, 2.96, -1.038], [-8.308, 4.557, -1.038], [-10.385, 2.96, -1.038], [-4.154, 4.557, -1.038], [-6.231, 2.96, -1.038], [-16.617, 4.557, -1.038], [-2.077, 2.96, -1.038], [-12.462, 0.0, 1.038], [-14.54, 1.363, 1.038], [-8.308, 0.0, 1.038], [-10.385, 1.363, 1.038], [-4.154, 0.0, 1.038], [-6.231, 1.363, 1.038], [-16.617, 0.0, 1.038], [-2.077, 1.363, 1.038], [-12.462, 4.557, 3.116], [-14.54, 2.96, 3.116], [-8.308, 4.557, 3.116], [-10.385, 2.96, 3.116], [-4.154, 4.557, 3.116], [-6.231, 2.96, 3.116], [-16.617, 4.557, 3.116], [-2.077, 2.96, 3.116], [-12.462, 0.0, 5.193], [-14.54, 1.363, 5.193], [-8.308, 0.0, 5.193], [-10.385, 1.363, 5.193], [-4.154, 0.0, 5.193], [-6.231, 1.363, 5.193], [-16.617, 0.0, 5.193], [-2.077, 1.363, 5.193], [-16.634, 4.602, 7.213], [-8.343, 4.478, 7.246], [-2.18, 3.169, 7.019], [-4.332, 4.609, 7.28], [-10.638, 3.019, 7.16], [-14.611, 2.836, 7.411], [-6.335, 2.668, 7.524], [-12.649, 4.68, 7.471], [-8.139, 0.544, 8.683], [-1.02, 5.733, 9.05], [-15.771, 1.263, 9.308], [-10.503, 1.397, 9.224], [-1.807, 2.106, 9.378], [-3.425, 5.605, 9.412], [-10.931, 4.869, 9.538], [-5.058, 1.767, 10.197], [-8.327, 3.082, 10.51], [-15.565, 4.198, 10.73], [-2.034, 4.093, 10.735], [-7.286, 5.98, 10.977], [-15.359, 1.2, 11.75], [-12.31, 1.416, 11.566], [-1.762, 1.073, 12.111], [-10.842, 4.342, 11.982], [-4.945, 4.681, 12.168], [-9.254, 0.184, 12.272], [-13.134, 4.443, 12.615], [-1.144, 4.109, 13.02], [-4.656, 1.841, 12.973], [-14.57, 2.617, 13.458], [-9.836, 2.39, 13.053], [-8.437, 4.367, 13.912], [-12.377, 2.886, 14.455], [-4.16, 0.132, 14.631], [-16.774, 2.331, 14.587], [-7.232, 1.396, 14.508], [-15.332, 5.471, 14.51], [-11.139, -0.016, 14.884], [-3.069, 3.17, 15.243], [-1.708, 0.173, 15.138], [-14.46, 2.286, 15.81], [-6.114, 4.475, 15.151], [-10.087, 2.947, 15.36], [-0.983, 4.377, 16.913], [-13.62, 6.11, 17.036], [-5.448, 2.87, 17.014], [-9.388, 1.326, 17.04], [-4.159, 5.873, 17.504], [-16.79, 1.366, 17.457], [-8.248, 4.255, 17.398], [-12.195, 2.876, 17.586], [-2.984, 2.987, 18.294], [-15.176, 4.136, 17.519], [-7.051, 1.164, 17.792], [-11.218, 5.784, 17.943], [-2.362, 1.19, 20.057], [-14.644, 2.639, 19.544], [-6.293, 5.529, 19.822], [-10.502, 4.172, 19.753], [-5.45, 2.511, 20.087], [-0.758, 4.08, 20.018], [-9.314, 1.097, 20.074], [-13.574, 5.657, 20.04], [-3.611, 4.861, 20.096], [-16.443, 1.123, 20.491], [-8.119, 4.014, 20.526], [-12.328, 2.711, 20.601]]}}, {"contact_face": "(10-10)", "contact_strains_percent": [2.2, -3.4], "area_angstrom2": 98.4, "formula": "As50Cu37Ga24In24La24", "electron_barrier_eV": -0.03, "hole_barrier_eV": 0.55, "interface_energy_J_per_m2": -0.96, "k_mesh": [4, 2, 1], "largest_force_eV_per_angstrom": 0.073, "relaxation_settled": true, "thickest_mixed_layer_angstrom": 4.3, "contact_atoms": 61, "contact_atoms_over_3.6_angstrom_from_the_semiconductors": 23, "structure_from_the_learned_potential": {"lattice_angstrom": [[8.308, 0.0, 0.0], [0.0, 11.84, 0.0], [-1.712, 2.904, 38.167]], "species": ["Cu", "Cu", "Cu", "Cu", "Cu", "As", "Cu", "Cu", "Cu", "Cu", "Cu", "Cu", "Cu", "La", "La", "La", "La", "La", "As", "As", "As", "As", "As", "In", "La", "Ga", "As", "As", "Ga", "In", "Ga", "Ga", "As", "As", "In", "As", "As", "In", "In", "In", "Ga", "Ga", "Ga", "Ga", "As", "As", "As", "As", "As", "In", "As", "In", "As", "In", "As", "In", "Ga", "As", "Ga", "As", "Ga", "As", "Ga", "As", "As", "In", "As", "In", "As", "In", "As", "In", "Ga", "As", "Ga", "As", "Ga", "As", "Ga", "As", "As", "In", "As", "In", "As", "In", "As", "In", "Ga", "As", "Ga", "As", "Ga", "As", "Ga", "As", "As", "As", "As", "In", "In", "As", "In", "In", "In", "Ga", "Ga", "Ga", "As", "Ga", "In", "La", "Cu", "As", "As", "As", "Cu", "La", "La", "La", "La", "La", "Cu", "As", "As", "Cu", "Cu", "Cu", "Cu", "Cu", "Cu", "Cu", "Cu", "Cu", "Cu", "La", "La", "La", "La", "La", "La", "Cu", "Cu", "Cu", "Cu", "Cu", "Cu", "Cu", "Cu", "Cu", "Cu", "Cu", "Cu", "La", "La", "La", "La", "La", "La"], "cartesian_positions_angstrom": [[2.011, 11.349, -17.253], [2.003, 7.268, -17.182], [2.089, 3.394, -17.077], [6.148, 3.405, -17.054], [6.105, 7.383, -16.988], [6.098, 11.206, -16.998], [0.002, 11.107, -15.98], [8.296, 3.448, -15.926], [3.912, 10.779, -15.844], [1.861, 9.333, -15.866], [0.026, 7.519, -15.809], [4.114, 3.39, -15.695], [3.909, 7.798, -15.727], [6.252, 5.44, -14.537], [2.085, 5.549, -14.507], [2.053, 1.316, -14.524], [6.269, 1.428, -14.487], [6.21, 9.25, -14.397], [8.313, 11.186, -13.59], [0.059, 3.464, -13.53], [4.217, 11.286, -13.51], [0.034, 7.409, -13.321], [4.157, 7.299, -13.199], [4.102, 3.5, -12.591], [2.147, 9.462, -12.473], [0.359, 5.245, -11.779], [2.222, 1.592, -11.395], [6.086, 1.618, -11.394], [8.279, 0.376, -11.321], [6.162, 6.64, -11.346], [2.686, 6.298, -11.244], [4.18, 11.988, -11.053], [4.093, 4.848, -9.493], [0.119, 10.405, -9.513], [6.307, 8.797, -9.529], [8.306, 4.627, -9.341], [4.14, 10.285, -9.311], [2.13, 8.488, -9.432], [6.165, 3.127, -9.278], [2.118, 3.077, -9.221], [0.025, 11.781, -7.338], [4.161, 11.798, -7.277], [4.179, 5.943, -7.244], [8.262, 5.959, -7.23], [6.234, 1.357, -7.311], [6.233, 7.348, -7.296], [2.096, 1.338, -7.274], [2.062, 7.241, -7.196], [0.0, 10.478, -5.193], [6.231, 8.88, -5.193], [0.0, 4.557, -5.193], [6.231, 2.96, -5.193], [4.154, 10.478, -5.193], [2.077, 8.88, -5.193], [4.154, 4.557, -5.193], [2.077, 2.96, -5.193], [0.0, 0.0, -3.116], [6.231, 7.283, -3.116], [0.0, 5.92, -3.116], [6.231, 1.363, -3.116], [4.154, 0.0, -3.116], [2.077, 7.283, -3.116], [4.154, 5.92, -3.116], [2.077, 1.363, -3.116], [0.0, 10.478, -1.038], [6.231, 8.88, -1.038], [0.0, 4.557, -1.038], [6.231, 2.96, -1.038], [4.154, 10.478, -1.038], [2.077, 8.88, -1.038], [4.154, 4.557, -1.038], [2.077, 2.96, -1.038], [0.0, 0.0, 1.038], [6.231, 7.283, 1.038], [0.0, 5.92, 1.038], [6.231, 1.363, 1.038], [4.154, 0.0, 1.038], [2.077, 7.283, 1.038], [4.154, 5.92, 1.038], [2.077, 1.363, 1.038], [0.0, 10.478, 3.116], [6.231, 8.88, 3.116], [0.0, 4.557, 3.116], [6.231, 2.96, 3.116], [4.154, 10.478, 3.116], [2.077, 8.88, 3.116], [4.154, 4.557, 3.116], [2.077, 2.96, 3.116], [0.0, 0.0, 5.193], [6.231, 7.283, 5.193], [0.0, 5.92, 5.193], [6.231, 1.363, 5.193], [4.154, 0.0, 5.193], [2.077, 7.283, 5.193], [4.154, 5.92, 5.193], [2.077, 1.363, 5.193], [4.105, 4.444, 7.103], [4.163, 10.326, 7.241], [0.112, 10.538, 7.358], [6.22, 2.948, 7.2], [1.908, 2.96, 7.246], [8.198, 4.796, 7.415], [6.356, 8.857, 7.398], [2.053, 8.677, 7.493], [6.432, 6.555, 9.13], [2.017, 6.54, 9.269], [4.106, 11.696, 9.265], [0.268, 12.068, 9.387], [6.167, 1.348, 9.391], [3.899, 4.86, 9.504], [2.596, 2.026, 9.756], [7.966, 3.53, 10.167], [4.961, 2.911, 11.033], [4.442, 10.098, 11.172], [0.225, 10.285, 11.192], [0.367, 6.278, 11.113], [5.436, 5.352, 11.313], [2.317, 8.323, 12.264], [6.548, 8.237, 12.178], [6.448, 0.421, 12.283], [2.316, 12.142, 12.32], [2.638, 4.334, 12.332], [6.361, 3.938, 13.062], [0.253, 2.501, 13.331], [4.491, 6.396, 13.465], [4.484, 2.319, 13.503], [4.442, 10.289, 13.612], [0.242, 10.196, 13.624], [0.268, 6.095, 13.5], [2.35, 2.336, 14.746], [6.512, 6.126, 14.733], [2.371, 6.278, 14.771], [2.344, 10.167, 14.835], [6.495, 10.223, 14.85], [6.567, 2.293, 14.848], [0.299, 4.306, 15.993], [4.459, 4.248, 16.042], [0.272, 8.156, 15.997], [4.468, 8.245, 16.035], [0.271, 0.335, 16.022], [4.396, 0.377, 16.086], [6.473, 2.33, 17.3], [2.38, 2.358, 17.248], [6.516, 6.244, 17.246], [2.392, 6.28, 17.256], [6.49, 10.19, 17.304], [2.364, 10.138, 17.296], [0.287, 2.37, 18.495], [4.413, 2.348, 18.635], [0.307, 6.322, 18.581], [4.444, 6.271, 18.597], [0.278, 10.109, 18.532], [4.418, 10.192, 18.644], [2.376, 4.341, 19.863], [6.524, 4.364, 19.824], [2.398, 8.243, 19.906], [6.496, 8.253, 19.848], [2.299, 0.295, 19.761], [6.498, 0.305, 19.769]]}, "structure_relaxed_in_r2scan": {"lattice_angstrom": [[8.308, 0.0, 0.0], [0.0, 11.84, 0.0], [-1.722, 2.92, 38.237]], "species": ["Cu", "Cu", "Cu", "Cu", "Cu", "As", "Cu", "Cu", "Cu", "Cu", "Cu", "Cu", "Cu", "La", "La", "La", "La", "La", "As", "As", "As", "As", "As", "In", "La", "Ga", "As", "As", "Ga", "In", "Ga", "Ga", "As", "As", "In", "As", "As", "In", "In", "In", "Ga", "Ga", "Ga", "Ga", "As", "As", "As", "As", "As", "In", "As", "In", "As", "In", "As", "In", "Ga", "As", "Ga", "As", "Ga", "As", "Ga", "As", "As", "In", "As", "In", "As", "In", "As", "In", "Ga", "As", "Ga", "As", "Ga", "As", "Ga", "As", "As", "In", "As", "In", "As", "In", "As", "In", "Ga", "As", "Ga", "As", "Ga", "As", "Ga", "As", "As", "As", "As", "In", "In", "As", "In", "In", "In", "Ga", "Ga", "Ga", "As", "Ga", "In", "La", "Cu", "As", "As", "As", "Cu", "La", "La", "La", "La", "La", "Cu", "As", "As", "Cu", "Cu", "Cu", "Cu", "Cu", "Cu", "Cu", "Cu", "Cu", "Cu", "La", "La", "La", "La", "La", "La", "Cu", "Cu", "Cu", "Cu", "Cu", "Cu", "Cu", "Cu", "Cu", "Cu", "Cu", "Cu", "La", "La", "La", "La", "La", "La"], "cartesian_positions_angstrom": [[2.017, 11.32, -17.276], [2.009, 7.263, -17.225], [2.077, 3.39, -17.149], [6.173, 3.434, -17.11], [6.092, 7.322, -16.998], [6.096, 11.204, -16.978], [0.02, 11.077, -15.976], [8.3, 3.439, -15.971], [3.895, 10.7, -15.853], [1.841, 9.305, -15.92], [0.035, 7.532, -15.849], [4.114, 3.394, -15.796], [3.9, 7.823, -15.745], [6.252, 5.398, -14.526], [2.076, 5.502, -14.593], [2.06, 1.308, -14.534], [6.294, 1.414, -14.533], [6.232, 9.246, -14.396], [8.303, 11.207, -13.56], [0.09, 3.424, -13.559], [4.245, 11.305, -13.521], [0.034, 7.352, -13.394], [4.154, 7.218, -13.252], [4.103, 3.522, -12.524], [2.155, 9.381, -12.718], [0.284, 5.184, -11.783], [2.226, 1.615, -11.359], [6.095, 1.635, -11.379], [8.288, 0.36, -11.294], [6.159, 6.608, -11.379], [2.643, 6.276, -11.226], [4.181, 11.981, -11.06], [4.081, 4.834, -9.424], [0.095, 10.436, -9.466], [6.306, 8.787, -9.583], [8.315, 4.619, -9.29], [4.15, 10.298, -9.298], [2.112, 8.543, -9.488], [6.167, 3.136, -9.263], [2.115, 3.07, -9.187], [0.019, 11.791, -7.327], [4.164, 11.792, -7.282], [4.176, 5.975, -7.231], [8.272, 5.976, -7.218], [6.225, 1.357, -7.305], [6.239, 7.366, -7.303], [2.097, 1.327, -7.252], [2.062, 7.276, -7.223], [0.0, 10.478, -5.193], [6.231, 8.88, -5.193], [0.0, 4.557, -5.193], [6.231, 2.96, -5.193], [4.154, 10.478, -5.193], [2.077, 8.88, -5.193], [4.154, 4.557, -5.193], [2.077, 2.96, -5.193], [0.0, 0.0, -3.116], [6.231, 7.283, -3.116], [0.0, 5.92, -3.116], [6.231, 1.363, -3.116], [4.154, 0.0, -3.116], [2.077, 7.283, -3.116], [4.154, 5.92, -3.116], [2.077, 1.363, -3.116], [0.0, 10.478, -1.038], [6.231, 8.88, -1.038], [0.0, 4.557, -1.038], [6.231, 2.96, -1.038], [4.154, 10.478, -1.038], [2.077, 8.88, -1.038], [4.154, 4.557, -1.038], [2.077, 2.96, -1.038], [0.0, 0.0, 1.038], [6.231, 7.283, 1.038], [0.0, 5.92, 1.038], [6.231, 1.363, 1.038], [4.154, 0.0, 1.038], [2.077, 7.283, 1.038], [4.154, 5.92, 1.038], [2.077, 1.363, 1.038], [0.0, 10.478, 3.116], [6.231, 8.88, 3.116], [0.0, 4.557, 3.116], [6.231, 2.96, 3.116], [4.154, 10.478, 3.116], [2.077, 8.88, 3.116], [4.154, 4.557, 3.116], [2.077, 2.96, 3.116], [0.0, 0.0, 5.193], [6.231, 7.283, 5.193], [0.0, 5.92, 5.193], [6.231, 1.363, 5.193], [4.154, 0.0, 5.193], [2.077, 7.283, 5.193], [4.154, 5.92, 5.193], [2.077, 1.363, 5.193], [4.145, 4.464, 7.115], [4.174, 10.32, 7.212], [0.112, 10.549, 7.347], [6.233, 2.937, 7.197], [1.953, 2.99, 7.241], [8.179, 4.773, 7.405], [6.373, 8.846, 7.428], [2.062, 8.692, 7.496], [6.533, 6.531, 9.104], [2.123, 6.576, 9.288], [4.096, 11.716, 9.225], [0.273, 12.071, 9.38], [6.135, 1.359, 9.378], [3.974, 4.863, 9.535], [2.563, 2.004, 9.724], [7.962, 3.502, 10.225], [4.939, 2.909, 11.06], [4.446, 10.152, 11.15], [0.226, 10.268, 11.182], [0.414, 6.288, 11.081], [5.438, 5.362, 11.356], [2.339, 8.322, 12.184], [6.521, 8.194, 12.082], [6.456, 0.397, 12.257], [2.304, 12.158, 12.294], [2.622, 4.324, 12.338], [6.388, 3.921, 13.085], [0.267, 2.436, 13.35], [4.458, 6.444, 13.458], [4.499, 2.309, 13.511], [4.426, 10.307, 13.606], [0.219, 10.157, 13.608], [0.248, 6.059, 13.483], [2.378, 2.323, 14.766], [6.492, 6.097, 14.709], [2.345, 6.298, 14.761], [2.325, 10.188, 14.826], [6.49, 10.248, 14.854], [6.552, 2.297, 14.892], [0.291, 4.315, 15.95], [4.456, 4.258, 16.067], [0.264, 8.15, 15.96], [4.467, 8.259, 16.034], [0.262, 0.321, 16.045], [4.405, 0.387, 16.092], [6.476, 2.319, 17.337], [2.383, 2.352, 17.267], [6.521, 6.238, 17.23], [2.378, 6.279, 17.241], [6.493, 10.173, 17.319], [2.35, 10.15, 17.299], [0.301, 2.374, 18.528], [4.401, 2.356, 18.661], [0.303, 6.295, 18.59], [4.435, 6.282, 18.598], [0.275, 10.131, 18.564], [4.411, 10.18, 18.672], [2.396, 4.36, 19.911], [6.532, 4.355, 19.865], [2.388, 8.246, 19.87], [6.491, 8.25, 19.847], [2.311, 0.313, 19.793], [6.453, 0.325, 19.818]]}}], "notes_on_the_results": {"notes": ["in cells 1 and 2 the two interfaces together are rich in the semiconductor's anions, as the search could choose among a face's endings and add atoms; a real contact with fewer to draw on could have another barrier", "at electron barriers under 0.17 eV the Fermi level is inside r²SCAN's own conduction band, whose electrons may hold the barrier up", "in all of its cells the two crystals have mixed, so the interface isn't abrupt: the barrier there is that of the mixed layer found, and not of the contact's own crystal and face, and the interface energy includes the heat of that reaction, as far as this thin cell and short search let it go", "the search could add or remove atoms at the chemical potentials given, as if from a reservoir, and the interface energy includes what that gained; had the two crystals been their only source, with pure elements left over or the alloy's proportions shifted, the same cells would give −0.83 J/m², or less if those elements reacted in turn", "the calculated gap is 0.2 to 0.4 eV narrower than the measured one"]}, "run_times": ["structure search with the learned potential PET-MAD, 3 runs (151 to 165 atoms): 696 to 819 s each on 16 vCPUs (AMD EPYC, Intel Xeon).", "r²SCAN relaxation in our DFT code, 3 runs (151 to 165 atoms): 196 to 778 s each on 16 vCPUs (AMD EPYC).", "r²SCAN single point in our DFT code (151 atoms): 232 s on 60 vCPUs (AMD EPYC).", "r²SCAN single point in our DFT code, 2 runs (159 to 165 atoms): 92 to 116 s each on 60 vCPUs (AMD EPYC)."]}